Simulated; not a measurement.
{"formula": "Ca2Hf3S8", "space_group": "C2/m", "property": "large polarons", "method": {"name": "r²SCAN, by Fröhlich's model and Feynman's solution of it, from the band masses, the Born charges and the vibrations at Γ", "program": "dft", "known_error": "In our tests on six simple semiconductors and halides, the electrons' coupling lay within 20% of the value that follows from measurements in five (listed by Devreese, arXiv:cond-mat/0004497) and was half of it in CuCl (whose measured phonon we took from memory), and holes, edges of d or f bands and compounds of Pb, Bi or Po weren't tested."}, "notes": ["Spin–orbit coupling is left out. Where an edge is made of the levels of Hf, other than s levels, it can change that carrier's mass severalfold, and the other values change with the mass.", "Masses are in electron masses, at the polar phonons' energy from each band edge, and α is the Fröhlich coupling. The model leaves out short-range forces, which can trap a carrier whatever its α.", "Here k is in the reciprocal vectors of the cell that is given.", "The remaining notes are on the crystal's structure and ground state.", "The gap in r²SCAN is typically 20 to 30% too narrow, by our tests."], "caution": "Some of these results are doubtful; see the notes after them.", "values": {"electron_frohlich_coupling": null, "electron_polaron_binding_meV": null, "electron_polaron_mass_m_e": null, "hole_frohlich_coupling": null, "hole_polaron_binding_meV": null, "hole_polaron_mass_m_e": null, "mean_longitudinal_polar_phonon_meV": 37}, "structure": {"cell": {"a": 13.799, "b": 7.497, "c": 6.39, "beta": 108.93}, "sites": [["Ca", "4i", 0.2614, 0, 0.8394], ["Hf", "2a", 0, 0, 0], ["Hf", "4h", 0, 0.2636, 0.5], ["S", "4i", 0.1072, 0, 0.4069], ["S", "4i", 0.3875, 0, 0.5629], ["S", "8j", 0.1108, 0.2336, 0.9029]], "relaxed_in": "r²SCAN", "starting_structure": "a calculated one from the Alexandria database"}, "ground_state": {"method": "r²SCAN", "program": "dft", "energy_above_hull_meV_per_atom": 21, "magnetic_order": "none"}, "notes_on_the_results": {"notes": ["ε∞ is 5.96 and ε₀ is 18.5, and 1/ε∞ − 1/ε₀, as a mean over directions, is 0.113. The longitudinal polar modes that screen most lie between 26 and 45 meV.", "Electrons, at a point near k = (0, 0.07, 0.5): the conductivity mass is 0.73, and α uses ⟨√m⟩² = 0.77. Summed over the polar modes, α is 1.91, and with a mean phonon of 37 meV the length √(ħ/2mω) is 11.5 Å. The polaron is bound by 73.0 meV, and its mass is 1.1. None of these numbers for the electrons counts as a value, since in r²SCAN another valley at Γ, or a flat stretch of the band, lies within 0.05 eV of their edge, and the model leaves that out.", "Holes, at a point near k = (0, 0.44, 0): the conductivity mass is 0.84, and α uses ⟨√m⟩² = 1.0. Summed over the polar modes, α is 2.18, and with a mean phonon of 37 meV the length √(ħ/2mω) is 10.1 Å. The polaron is bound by 83.5 meV, and its mass is 1.4. With the band's anisotropy, the coupling is taken to add to the polaron's mass as α = 2.65 would in a round band. By direction and band, the masses run from about 0.42 to 2.8 or more, so one mass stands for them only roughly. None of these numbers for the holes counts as a value, since in r²SCAN another valley at a point near k = (1, 0.14, 0), or a flat stretch of the band, lies within 0.05 eV of their edge, and the model leaves that out."]}, "run_times": {"this_property": ["r²SCAN DFPT Γ-point phonons, permittivity and Born charges with their ground state (13 atoms, 48 k-points, further k-points of its own for the field's response): 81 s on 16 vCPUs (AMD EPYC).", "r²SCAN single point with band energies, 2 runs (13 atoms, 32 k-points, bands at 197 k-points): 21 to 24 s each on 16 vCPUs (AMD EPYC).", "r²SCAN single point with band energies, 6 runs (13 atoms, 32 k-points): from 9 s (bands at 1 k-point) to 19 s (bands at 34 k-points) on 4 vCPUs, summing to 73 s.", "Together these used 38 vCPU-minutes."]}}